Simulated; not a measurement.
{"material": "amorphous SiO₂/largely crystalline HfO₂ with an oxide layer of 75% Ba and 25% Po", "family": "dipole layers between amorphous silica and largely crystalline hafnia", "design": {"dopant": "Ba", "codopant": "Po", "share": 25}, "added_cations_1e14_per_cm2": {"Ba": 5.44, "Po": 1.81}, "method": "Learned potentials made this structure. NEP89 quenched the two films, and PET-MAD relaxed them, and then, with every mass set to 25 u, melted the middle of the stack at 5000 K, held it at 3200 K for 4.5 ps, cooled it to 1400 K in 9 ps and then to 100 K, and relaxed it. r²SCAN at 500 eV (PAW, Γ point, dipole correction) then relaxed it for up to 12 steps, towards 0.12 eV/Å. Atoms tagged 0 stayed where the potentials put them, and those tagged 2 moved as one body. The undoped stacks' and crystalline oxides' values were calculated beforehand in the DFT code, with the same PAW files. A threshold shift is the vacuum step of a blank, which is the same stack with a layer of HfO₂, less this stack's.", "check_against_measurements": "This method missed its check: for six elements, differences between mean shifts were 0.32 V off, where 0.25 was allowed and predicting no change gives 0.44. That supports a large change's direction, and not its size. The other quantities are unchecked. No measured shift was compared for Ba. No measured shift was compared for Po.", "limits": "There is no silicon channel, gate metal or fixed charge, and the layer was put at the interface by hand. The potentials have no explicit long-range electrostatics. PET-MAD's energies favour large dipoles more than r²SCAN's do, so it probably exaggerates differences between layers. The slab's free faces can set its gap. The melt's height is fixed by an assumed volume for each oxide, which the added thickness mostly repeats.", "note": "This is one small glass. Its step scatters from glass to glass by 0.6 to 1.2 V, depending on the layer, so only the mean of many is a prediction. A state's shares are as the DFT code divides it among the atoms, and another division would give other shares.", "zero_of_the_shifts": "The blank only adds HfO₂ to HfO₂, which should shift nothing, yet its vacuum step lies 0.26 ± 0.05 V from that of the stack with no layer, for an unknown cause. So the zero of these shifts is unsure by about that much, and those from the blank were mostly more negative than the measured ones.", "threshold_shift_of_all_cells_V": {"mean": -1.208, "standard_error": 0.083, "cells": 128, "mean_from_the_stack_with_no_layer": -0.944}, "r2SCAN": {"vacuum_step_hafnia_less_silica_eV": 0.156, "slab_gap_eV": 2.641, "highest_filled_state_shares": {"Si": 0.0, "O": 0.96, "Hf": 0.04, "Ba": 0.0, "Po": 0.0}, "lowest_empty_state_shares": {"Si": 0.01, "O": 0.5, "Hf": 0.04, "Ba": 0.01, "Po": 0.44}, "threshold_shift_V": -1.934, "largest_force_left_eV_per_angstrom": 0.037, "dopants": {"Ba": {"effective_coordination_number": 6.0, "oxygen_bond_angstrom": 2.719, "share_of_its_oxygens_on_Si": 0.21, "share_of_its_oxygens_on_Hf": 0.79}, "Po": {"effective_coordination_number": 3.07, "oxygen_bond_angstrom": 2.023, "share_of_its_oxygens_on_Si": 0.0, "share_of_its_oxygens_on_Hf": 1.0}}, "Si_O_Si_bridges": 45, "oxygens_on_one_Si": 6, "O_O_bonds": 0}, "structure_from_the_learned_potentials": {"cell_angstrom": [10.5, 10.5, 30.0], "elements": "Si O O Si O O O O O O O O O O Si O O O O Si O Si O Si O O O Si O O Si O Si Si O O O O O Si O O Si Si Si Si Si O O O O O O Si Si O O O Si Si Si Si O O O O O O Si Si O O O O O Hf O O Hf Hf O O O Hf Hf O Hf O Hf O O Hf O O O O O O O O O O Hf Hf O Hf O Hf Hf Hf O O Hf O O O O O O O O Hf O O O O O O Hf O O Hf O Hf Hf O Hf O Hf Hf Hf O O O O O Ba Ba Ba O O O O Ba O O Ba Po O O Ba Po", "tags": "011000001100101101111111010100100110011011101011111001101100001100000110122221121212221222111222221221211121111121112211121121211222111122212122111111111111111111", "positions_angstrom": [[5.218, 5.362, 8.128], [1.389, 6.405, 11.677], [8.122, 3.623, 9.168], [4.324, 3.213, 6.239], [1.137, 1.319, 6.055], [6.629, 0.207, 6.257], [0.399, 10.289, 8.209], [4.559, 6.758, 7.569], [2.622, 4.933, 9.757], [2.988, 1.707, 12.553], [2.836, 3.386, 5.597], [2.194, 7.564, 6.785], [1.06, 8.316, 9.919], [7.838, 1.337, 8.374], [1.576, 3.719, 9.345], [8.396, 5.906, 10.168], [4.456, 1.588, 6.368], [9.186, 9.265, 10.085], [7.816, 8.447, 12.274], [10.086, 1.382, 11.888], [5.735, 5.395, 9.693], [4.256, 9.959, 9.52], [3.277, 0.546, 10.161], [6.462, 2.764, 11.973], [0.028, 6.51, 5.636], [9.107, 0.177, 12.425], [10.154, 7.907, 7.79], [1.245, 8.035, 11.481], [5.563, 3.87, 5.363], [4.366, 4.037, 7.661], [2.29, 1.28, 11.159], [4.326, 9.26, 6.416], [7.028, 4.199, 6.065], [9.164, 4.834, 9.178], [10.404, 8.376, 12.294], [3.38, 8.829, 8.781], [7.637, 2.713, 6.273], [4.962, 9.144, 10.735], [4.93, 3.272, 11.806], [1.472, 2.885, 6.333], [3.915, 6.671, 11.304], [6.47, 6.349, 12.112], [4.15, 8.212, 11.792], [0.607, 7.782, 6.467], [2.744, 5.563, 11.258], [0.201, 0.11, 6.588], [9.071, 9.188, 11.737], [7.372, 4.093, 11.659], [0.93, 0.5, 11.522], [6.684, 2.124, 13.405], [4.864, 8.392, 13.208], [1.792, 2.91, 7.925], [9.182, 0.542, 6.276], [6.906, 5.485, 10.855], [8.061, 2.114, 9.724], [9.522, 5.233, 7.686], [6.825, 1.784, 10.718], [1.806, 2.637, 10.479], [10.381, 8.952, 9.022], [7.81, 1.194, 6.773], [5.103, 0.162, 6.809], [3.623, 8.076, 7.355], [0.129, 4.386, 9.732], [9.462, 1.854, 10.469], [5.194, 0.178, 8.417], [0.514, 9.245, 5.752], [6.644, 5.122, 7.36], [0.252, 3.848, 5.86], [9.777, 5.136, 6.099], [3.716, 3.149, 12.864], [2.771, 4.45, 12.449], [8.309, 4.967, 5.377], [6.325, 6.913, 20.014], [5.372, 8.476, 22.812], [5.373, 5.757, 22.628], [1.875, 7.011, 24.21], [1.874, 5.758, 22.628], [1.977, 5.971, 19.406], [3.728, 9.783, 17.651], [5.37, 1.756, 24.201], [4.436, 1.067, 17.984], [3.62, 0.463, 24.566], [9.092, 3.944, 15.98], [7.121, 9.593, 23.098], [0.122, 4.348, 23.116], [1.869, 3.231, 22.819], [5.442, 3.039, 20.532], [7.118, 2.903, 24.636], [8.868, 1.756, 24.204], [8.871, 3.234, 22.823], [3.976, 9.57, 15.629], [6.969, 5.3, 19.084], [10.251, 7.045, 17.738], [7.12, 8.157, 24.632], [1.865, 0.507, 22.615], [8.875, 5.762, 22.634], [8.868, 0.509, 22.615], [1.873, 8.478, 22.812], [0.007, 9.905, 20.811], [0.119, 2.902, 24.637], [5.37, 0.505, 22.614], [5.406, 9.23, 18.561], [3.621, 4.346, 23.108], [1.832, 4.01, 20.025], [0.243, 4.374, 21.023], [5.541, 8.612, 20.451], [3.623, 8.159, 24.631], [1.921, 0.17, 20.46], [6.805, 7.512, 13.755], [1.532, 6.034, 17.476], [7.648, 2.354, 17.575], [3.682, 3.981, 20.971], [5.372, 7.009, 24.211], [2.752, 7.801, 17.031], [8.18, 10.245, 18.587], [1.993, 9.915, 18.597], [7.118, 0.461, 24.571], [3.625, 5.714, 24.583], [2.126, 1.975, 19.958], [5.402, 6.586, 15.069], [6.878, 9.379, 14.663], [3.622, 9.594, 23.094], [6.95, 4.195, 20.948], [3.656, 9.558, 20.912], [7.122, 5.714, 24.588], [9.642, 1.942, 19.668], [8.872, 8.48, 22.82], [6.145, 1.037, 15.972], [6.502, 0.836, 18.072], [5.372, 3.23, 22.817], [0.13, 5.715, 24.591], [1.868, 1.756, 24.203], [3.153, 5.345, 16.24], [8.632, 0.49, 20.421], [9.0, 5.838, 16.52], [7.182, 9.48, 21.022], [0.123, 9.596, 23.096], [0.117, 0.461, 24.571], [8.874, 7.013, 24.216], [9.566, 2.96, 17.952], [7.121, 4.348, 23.113], [6.623, 1.427, 20.038], [3.619, 2.903, 24.632], [0.126, 8.159, 24.63], [3.96, 3.112, 14.416], [2.601, 8.745, 12.013], [9.811, 5.209, 13.088], [10.136, 6.789, 20.486], [8.59, 1.43, 14.922], [0.513, 5.734, 15.621], [5.512, 3.959, 18.778], [8.903, 4.863, 18.655], [1.044, 4.002, 18.0], [10.332, 9.613, 17.367], [7.073, 5.931, 17.206], [10.421, 1.584, 16.736], [5.704, 3.951, 16.081], [3.468, 7.099, 15.177], [10.236, 2.509, 13.007], [8.32, 6.612, 14.719], [1.518, 3.205, 15.481], [5.311, 0.116, 14.384]]}, "structure_after_r2SCAN": {"cell_angstrom": [10.5, 10.5, 30.0], "elements": "Si O O Si O O O O O O O O O O Si O O O O Si O Si O Si O O O Si O O Si O Si Si O O O O O Si O O Si Si Si Si Si O O O O O O Si Si O O O Si Si Si Si O O O O O O Si Si O O O O O Hf O O Hf Hf O O O Hf Hf O Hf O Hf O O Hf O O O O O O O O O O Hf Hf O Hf O Hf Hf Hf O O Hf O O O O O O O O Hf O O O O O O Hf O O Hf O Hf Hf O Hf O Hf Hf Hf O O O O O Ba Ba Ba O O O O Ba O O Ba Po O O Ba Po", "tags": "011000001100101101111111010100100110011011101011111001101100001100000110122221121212221222111222221221211121111121112211121121211222111122212122111111111111111111", "positions_angstrom": [[5.218, 5.362, 8.128], [1.393, 6.4, 11.657], [8.123, 3.614, 9.157], [4.324, 3.213, 6.239], [1.137, 1.319, 6.055], [6.629, 0.207, 6.257], [0.399, 10.289, 8.209], [4.559, 6.758, 7.569], [2.616, 4.924, 9.737], [2.957, 1.701, 12.552], [2.836, 3.386, 5.597], [2.194, 7.564, 6.785], [1.067, 8.316, 9.907], [7.838, 1.337, 8.374], [1.567, 3.712, 9.346], [8.38, 5.895, 10.161], [4.456, 1.588, 6.368], [9.181, 9.226, 10.084], [7.844, 8.352, 12.296], [10.068, 1.339, 11.885], [5.731, 5.374, 9.687], [4.264, 9.952, 9.526], [3.289, 0.535, 10.176], [6.451, 2.732, 11.957], [0.028, 6.51, 5.636], [9.078, 0.137, 12.4], [10.154, 7.907, 7.79], [1.26, 8.03, 11.469], [5.563, 3.87, 5.363], [4.366, 4.037, 7.661], [2.277, 1.266, 11.154], [4.326, 9.26, 6.416], [7.028, 4.199, 6.065], [9.158, 4.829, 9.181], [10.433, 8.388, 12.297], [3.38, 8.829, 8.781], [7.637, 2.713, 6.273], [4.978, 9.128, 10.728], [4.916, 3.232, 11.77], [1.472, 2.885, 6.333], [3.916, 6.66, 11.254], [6.435, 6.294, 12.117], [4.164, 8.186, 11.783], [0.607, 7.782, 6.467], [2.743, 5.559, 11.235], [0.201, 0.11, 6.588], [9.063, 9.137, 11.74], [7.365, 4.058, 11.641], [0.919, 0.476, 11.495], [6.67, 2.08, 13.378], [4.861, 8.325, 13.203], [1.792, 2.91, 7.925], [9.182, 0.542, 6.276], [6.902, 5.456, 10.857], [8.056, 2.11, 9.726], [9.522, 5.233, 7.686], [6.811, 1.762, 10.694], [1.806, 2.621, 10.466], [10.381, 8.952, 9.022], [7.81, 1.194, 6.773], [5.103, 0.162, 6.809], [3.623, 8.076, 7.355], [0.122, 4.373, 9.729], [9.455, 1.84, 10.469], [5.194, 0.178, 8.417], [0.514, 9.245, 5.752], [6.644, 5.122, 7.36], [0.252, 3.848, 5.86], [9.777, 5.136, 6.099], [3.711, 3.135, 12.841], [2.783, 4.449, 12.424], [8.309, 4.967, 5.377], [6.299, 6.828, 19.986], [5.312, 8.396, 22.797], [5.314, 5.677, 22.612], [1.816, 6.932, 24.194], [1.815, 5.678, 22.612], [1.968, 5.857, 19.398], [3.701, 9.676, 17.637], [5.31, 1.676, 24.186], [4.395, 0.97, 17.914], [3.56, 0.383, 24.55], [9.096, 3.859, 15.949], [7.061, 9.514, 23.082], [0.063, 4.269, 23.1], [1.81, 3.151, 22.804], [5.397, 2.964, 20.54], [7.059, 2.823, 24.62], [8.809, 1.676, 24.188], [8.812, 3.154, 22.807], [3.942, 9.557, 15.61], [6.944, 5.204, 19.092], [10.262, 6.922, 17.728], [7.061, 8.078, 24.616], [1.806, 0.428, 22.599], [8.816, 5.682, 22.618], [8.809, 0.429, 22.599], [1.814, 8.398, 22.796], [-0.054, 9.796, 20.776], [0.06, 2.823, 24.621], [5.31, 0.425, 22.598], [5.372, 9.155, 18.572], [3.562, 4.266, 23.092], [1.804, 3.894, 20.034], [0.199, 4.276, 20.991], [5.484, 8.503, 20.464], [3.564, 8.08, 24.615], [1.874, 0.062, 20.446], [6.785, 7.437, 13.78], [1.52, 5.908, 17.482], [7.645, 2.235, 17.549], [3.642, 3.913, 20.957], [5.313, 6.93, 24.195], [2.78, 7.67, 16.976], [8.12, 10.129, 18.589], [1.961, 9.811, 18.572], [7.059, 0.382, 24.555], [3.566, 5.635, 24.567], [2.137, 1.865, 19.963], [5.359, 6.515, 15.086], [6.866, 9.295, 14.681], [3.563, 9.514, 23.078], [6.914, 4.11, 20.933], [3.591, 9.465, 20.894], [7.063, 5.635, 24.572], [9.63, 1.811, 19.645], [8.813, 8.401, 22.804], [6.131, 0.977, 15.947], [6.46, 0.735, 18.082], [5.313, 3.15, 22.801], [0.07, 5.636, 24.576], [1.809, 1.676, 24.187], [3.163, 5.194, 16.251], [8.593, 0.38, 20.423], [8.971, 5.728, 16.547], [7.11, 9.403, 21.002], [0.064, 9.516, 23.08], [0.058, 0.381, 24.556], [8.815, 6.933, 24.201], [9.543, 2.846, 17.957], [7.062, 4.268, 23.098], [6.579, 1.358, 20.014], [3.56, 2.824, 24.616], [0.067, 8.079, 24.614], [3.967, 3.102, 14.387], [2.617, 8.733, 11.996], [9.855, 5.156, 13.179], [10.166, 6.712, 20.522], [8.561, 1.386, 14.933], [0.542, 5.654, 15.572], [5.491, 3.867, 18.771], [8.878, 4.751, 18.619], [1.027, 3.893, 17.983], [10.266, 9.509, 17.398], [7.056, 5.84, 17.198], [10.409, 1.477, 16.728], [5.694, 3.852, 16.107], [3.415, 6.891, 15.174], [10.24, 2.446, 13.015], [8.286, 6.511, 14.728], [1.536, 3.055, 15.497], [5.306, 0.024, 14.413]]}, "run_times": ["melt and quench of 2 cells with the learned potential PET-MAD, 64 runs (162 atoms): 1,970 to 12,846 s each on 4 vCPUs (AMD EPYC, Intel Xeon).", "r²SCAN relaxation, 128 runs (162 atoms): 371 to 2,532 s each on 16 vCPUs (AMD EPYC, Intel Xeon).", "HSE06 single point, 4 runs (162 atoms): 584 to 1,464 s each on 16 vCPUs (AMD EPYC, Intel Xeon)."]}